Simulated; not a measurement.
{"formula": "K3TeF7", "space_group": "Cm", "property": "Bader charges", "method": {"name": "r²SCAN, with Bader's analysis of the density", "program": "our DFT code", "known_error": "In our tests on over 100 crystals, our DFT code's and VASP's mean charges of an element differed by 0.01 e in the median, and by about 0.3 e at most, in perchlorates, where our DFT code's match a calculation with all the electrons."}, "notes": ["Sites are numbered by element in the order of the structure's list, and are given only where an element's atoms differ by 0.05 e or more.", "A Bader charge is not an oxidation state: in a salt it's usually smaller, and in an alloy it also counts how the atoms share the space.", "Our own script averages the atoms' charges, and gives any maximum of the density on a bond between two like atoms of a non-metal or metalloid to those atoms.", "The values leave out spin–orbit coupling.", "The remaining notes are on the crystal's structure and ground state.", "The gap of a halide in r²SCAN is typically 25 to 35% too narrow, by our tests.", "With spin–orbit coupling a gap in r²SCAN is usually too narrow, so it needn't be nearer the real one than the gap without."], "values": {"mean_charges_e": {"K": 0.9, "Te": 2.75, "F": -0.78}, "charges_of_unlike_sites_e": {"F1": -0.82, "F2": -0.79, "F3": -0.76, "F4": -0.76, "F5": -0.79}, "mean_basin_volumes_Å3": {"K": 19.9, "Te": 13.4, "F": 16.8}}, "structure": {"cell": {"a": 8.548, "b": 8.496, "c": 6.839, "beta": 124.13}, "sites": [["K", "2a", 0, 0, 0], ["K", "4b", 0.0129, 0.2632, 0.5368], ["Te", "2a", 0.4602, 0, 1.0011], ["F", "2a", 0.1194, 0, 0.7353], ["F", "2a", 0.367, 0, 0.2435], ["F", "2a", 0.6432, 0, 0.9002], ["F", "4b", 0.1448, 0.3443, 0.2479], ["F", "4b", 0.3831, 0.2203, 0.8024]], "relaxed_in": "r²SCAN", "starting_structure": "a calculated one from the Alexandria database"}, "ground_state": {"method": "r²SCAN", "program": "our DFT code", "energy_above_hull_meV_per_atom": 31, "magnetic_order": "none"}, "notes_on_the_results": {"notes": ["The basins leave out 7% of the cell, where the density is under 0.001 electrons per bohr³."]}, "run_times": {"this_property": ["Our DFT code, r²SCAN single point with Bader charges (11 atoms, 180 k-points): 38 s on 4 vCPUs (Intel Xeon)."]}}